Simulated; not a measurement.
{"formula": "Ba2TiSe4", "space_group": "P2_1/m", "property": "phonon spectrum", "method": {"name": "harmonic phonons by finite displacements in r²SCAN+rVV10", "program": "The DFT code for the forces and phonopy 4.13 for the interpolation, with our own scripts for the force constants and sums", "known_error": "In our tests of r²SCAN on insulators without moments, the highest optical frequency at Γ, without any longitudinal shift, was typically 1.3% from the measured one (91 crystals) and the entropy at 298 K 1.2% (62), with nine in ten within about 6 and 4%, but one soft polar mode was 30% too low."}, "notes": ["The force constants are from frozen waves at 8 distinct wavevectors, on a superlattice that is at least 14 Å across.", "The LO–TO splitting is from Born charges and ε∞ found by perturbation theory with r²SCAN.", "The optical frequencies at Γ are without the shift of the longitudinal modes.", "The sums over the modes are given whether or not the crystal survives to each temperature, and leave out anharmonicity and thermal expansion.", "An instability between the calculated wavevectors could be missed, as could a weak one to a uniform strain.", "The Debye temperature is that of a Debye spectrum with the same mean frequency, and can lie far from the usual one, which rests on the sound waves.", "The dispersion's lines are in the reciprocal axes of the conventional cell, and run from Γ up to the wave that doubles the primitive cell. A point with * is interpolated, which is least sure for the lowest branches, and can make a real mode imaginary. At ζ = 0 the longitudinal modes have their shift for that direction.", "Wavevectors q are in the reciprocal axes of the conventional cell.", "The remaining notes are on the crystal's structure and ground state.", "The gap in r²SCAN+rVV10 is typically 20 to 30% too narrow, by our tests."], "values": {"has_imaginary_modes": false, "highest_frequency_cm-1": 383, "optical_frequencies_at_gamma_cm-1": [44, 49, 51, 58, 60, 61, 66, 69, 70, 71, 74, 83, 83, 88, 93, 94, 98, 101, 102, 103, 106, 107, 109, 110, 117, 118, 119, 130, 132, 152, 155, 232, 233, 349, 350, 359, 362, 369, 370], "highest_longitudinal_frequency_at_gamma_cm-1": 383, "frequencies_at_zone_boundary_cm-1": {"q = (1/2, 0, 1/2)": [18, 34, 35, 39, 48, 51, 52, 57, 61, 63, 71, 72, 73, 77, 81, 83, 92, 94, 94, 96, 101, 103, 105, 106, 106, 111, 114, 116, 120, 124, 134, 138, 152, 153, 232, 233, 349, 351, 356, 360, 376, 381], "q = (1/2, 0, 0)": [27, 35, 48, 51, 52, 53, 58, 60, 60, 63, 64, 70, 72, 73, 78, 82, 88, 92, 95, 95, 96, 102, 105, 105, 107, 114, 114, 116, 122, 130, 131, 135, 150, 154, 232, 235, 350, 350, 357, 362, 374, 381], "q = (0, 0, 1/2)": [31, 37, 38, 39, 46, 54, 57, 62, 63, 66, 69, 71, 71, 73, 76, 84, 89, 91, 93, 93, 98, 102, 103, 107, 110, 113, 115, 117, 123, 126, 131, 136, 153, 156, 233, 233, 348, 350, 360, 367, 370, 376], "q = (0, 1/2, 0)": [33, 33, 43, 43, 50, 50, 59, 59, 67, 67, 72, 72, 77, 77, 83, 83, 90, 90, 99, 99, 102, 102, 107, 107, 115, 115, 121, 121, 127, 127, 131, 131, 139, 139, 229, 229, 355, 355, 362, 362, 366, 366], "q = (0, 1/2, 1/2)": [40, 40, 46, 46, 50, 50, 61, 61, 65, 65, 72, 72, 76, 76, 86, 86, 93, 93, 96, 96, 103, 103, 109, 109, 114, 114, 122, 122, 126, 126, 131, 131, 136, 136, 229, 229, 351, 351, 364, 364, 368, 368], "q = (1/2, 1/2, 1/2)": [42, 42, 49, 49, 56, 56, 58, 58, 63, 63, 69, 69, 75, 75, 79, 79, 92, 92, 97, 97, 102, 102, 110, 110, 120, 120, 121, 121, 128, 128, 132, 132, 136, 136, 228, 228, 357, 357, 360, 360, 370, 370], "q = (1/2, 1/2, 0)": [43, 43, 53, 53, 55, 55, 57, 57, 67, 67, 71, 71, 75, 75, 83, 83, 85, 85, 96, 96, 103, 103, 110, 110, 117, 117, 124, 124, 129, 129, 132, 132, 135, 135, 229, 229, 357, 357, 359, 359, 370, 370]}, "dispersion_cm-1": {"(ζ, 0, 0)": {"ζ = 0": [0, 0, 0, 44, 49, 51, 58, 60, 61, 66, 70, 71, 71, 74, 83, 83, 88, 93, 94, 98, 102, 103, 105, 107, 109, 109, 117, 118, 119, 125, 132, 134, 152, 156, 232, 234, 349, 350, 359, 362, 369, 382], "ζ = 1/4*": [16, 30, 34, 41, 49, 55, 56, 59, 63, 65, 68, 71, 72, 72, 79, 83, 88, 93, 94, 96, 99, 104, 106, 106, 107, 112, 117, 117, 121, 126, 132, 135, 151, 155, 232, 234, 349, 350, 358, 362, 372, 382], "ζ = 1/2": [27, 35, 48, 51, 52, 53, 58, 60, 60, 63, 64, 70, 72, 73, 78, 82, 88, 92, 95, 95, 96, 102, 105, 105, 107, 114, 114, 116, 122, 130, 131, 135, 150, 154, 232, 235, 350, 350, 357, 362, 374, 381]}, "(0, ζ, 0)": {"ζ = 0": [0, 0, 0, 49, 51, 56, 59, 60, 61, 66, 69, 70, 71, 74, 83, 83, 88, 93, 98, 99, 101, 103, 106, 106, 107, 110, 117, 118, 119, 122, 130, 132, 152, 155, 232, 233, 350, 359, 361, 362, 369, 370], "ζ = 1/4*": [16, 23, 34, 50, 50, 53, 57, 63, 64, 67, 70, 72, 72, 74, 80, 83, 90, 93, 98, 101, 101, 104, 105, 107, 110, 112, 118, 120, 121, 125, 129, 130, 148, 149, 231, 231, 352, 358, 362, 362, 367, 368], "ζ = 1/2": [33, 33, 43, 43, 50, 50, 59, 59, 67, 67, 72, 72, 77, 77, 83, 83, 90, 90, 99, 99, 102, 102, 107, 107, 115, 115, 121, 121, 127, 127, 131, 131, 139, 139, 229, 229, 355, 355, 362, 362, 366, 366]}, "(0, 0, ζ)": {"ζ = 0": [0, 0, 0, 44, 49, 51, 58, 60, 61, 66, 70, 70, 71, 74, 83, 83, 88, 93, 94, 98, 102, 102, 103, 107, 109, 109, 115, 117, 119, 129, 132, 138, 152, 158, 232, 233, 349, 350, 359, 369, 370, 376], "ζ = 1/4*": [17, 20, 34, 44, 48, 54, 54, 58, 59, 68, 69, 70, 73, 74, 80, 85, 89, 91, 93, 94, 101, 102, 103, 107, 111, 112, 114, 116, 120, 128, 133, 136, 152, 157, 233, 233, 348, 350, 360, 368, 370, 376], "ζ = 1/2": [31, 37, 38, 39, 46, 54, 57, 62, 63, 66, 69, 71, 71, 73, 76, 84, 89, 91, 93, 93, 98, 102, 103, 107, 110, 113, 115, 117, 123, 126, 131, 136, 153, 156, 233, 233, 348, 350, 360, 367, 370, 376]}}, "density_of_states": {"bin_width_cm-1": 20, "percent_of_modes": [0, 4, 14, 16, 14, 17, 11, 4, 0, 0, 0, 5, 0, 0, 0, 0, 0, 6, 8, 0]}, "mean_frequency_cm-1": 134, "mean_frequency_by_element_cm-1": {"Ba": 79, "Ti": 293, "Se": 123}, "debye_temperature_of_the_mean_frequency_K": 258, "widest_gap_cm-1": 113, "branch_groups": [{"branches": 34, "range_cm-1": [0, 158], "kinetic_energy_percent": {"Se": 60, "Ba": 35}}, {"branches": 2, "range_cm-1": [228, 235], "kinetic_energy_percent": {"Se": 99}}, {"branches": 6, "range_cm-1": [348, 383], "kinetic_energy_percent": {"Ti": 74, "Se": 25}}], "zero_point_energy_meV_per_atom": 25.0, "vibrational_free_energy_meV_per_atom": {"50 K": 24, "100 K": 17, "200 K": -11, "298 K": -49, "600 K": -211, "1000 K": -484}, "vibrational_entropy_J_per_K_mol_atoms": {"50 K": 7.8, "100 K": 18.6, "200 K": 32.9, "298 K": 42.2, "600 K": 59.1, "1000 K": 71.8}, "isochoric_heat_capacity_J_per_K_mol_atoms": {"50 K": 12.2, "100 K": 18.5, "200 K": 22.5, "298 K": 23.7, "600 K": 24.6, "1000 K": 24.8}, "isochoric_specific_heat_at_298_K_J_per_g_K": 0.26, "mean_on_site_force_constant_N_per_m": {"Ba": 58, "Ti": 282, "Se": 99}, "rms_displacement_along_one_axis_at_298_K_Å": {"Ba": 0.124, "Ti": 0.107, "Se": 0.13}, "rms_displacement_along_one_axis_at_0_K_Å": {"Ba": 0.043, "Ti": 0.044, "Se": 0.049}, "rms_displacement_by_axis_at_298_K_Å": {"Ba": {"a": 0.124, "b": 0.134, "c": 0.107}, "Ti": {"a": 0.107, "b": 0.107, "c": 0.102}, "Se": {"a": 0.13, "b": 0.138, "c": 0.12}}}, "structure": {"cell": {"a": 7.06, "b": 7.023, "c": 9.27, "beta": 109.28}, "sites": [["Ba", "2e", 0.2087, 0.25, 0.0408], ["Ba", "2e", 0.2935, 0.25, 0.5792], ["Ti", "2e", 0.791, 0.25, 0.2096], ["Se", "2e", 0.5793, 0.25, 0.3633], ["Se", "2e", 0.6269, 0.25, 0.9398], ["Se", "4f", 0.0157, 0.5088, 0.2754]], "relaxed_in": "r²SCAN+rVV10", "starting_structure": "a calculated one from the Alexandria database"}, "ground_state": {"method": "r²SCAN+rVV10", "program": "dft", "energy_above_hull_meV_per_atom": 0, "magnetic_order": "none"}, "notes_on_the_results": {"notes": ["The zone's boundary is listed only where a wave doubles the cell. The softest mode there has 50% of its kinetic energy on Se and 42% on Ba."]}, "run_times": {"this_property": ["r²SCAN+rVV10 single point, 110 runs: from 14 s (14 atoms, 96 k-points) to 2.1 min (28 atoms, 48 k-points) on 16 vCPUs, summing to 79 min.", "r²SCAN DFPT permittivity and Born charges with their ground state (14 atoms, 36 k-points, further k-points of its own for the field's response): 55 s on 16 vCPUs (AMD EPYC).", "phonopy, phonon spectrum and thermal properties from given force constants (14 atoms): 6 s on 4 vCPUs (Intel Xeon).", "phonopy, phonon density of states from given force constants (14 atoms): 2 s on 4 vCPUs (Intel Xeon).", "phonopy, phonon dispersion from given force constants (14 atoms): 1 s on 4 vCPUs (Intel Xeon).", "Together these used 21 vCPU-hours."]}}